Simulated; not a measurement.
{"step": "CH2CHCHCHCHCHCC* → CHCHCHCHCHCHCC* + H*", "face": "Cu(111)", "about": "Part of a network of reactions for the thermal atomic layer deposition of Cu on itself. The slab was cut from the crystal at rev-vdW-DF2's lattice (a = 3.608 Å), and is 6.2 Å thick, with its lowest 50% of atoms held. In rev-vdW-DF2's tests of this slab with Cl, CO and an adatom, a finer k-mesh than the energies' moved an energy of adsorption by up to 0.02 eV (1.4%), a wider cell (where the site was the same) by 0.03 eV (2.2%), and more held layers by 0.04 eV (3.0%), where the percentages are of those energies' mean size.", "method": "Plane-wave PAW DFT in our DFT code. rev-vdW-DF2 made the structures and vibrations, from starts that learned potentials proposed, and r²SCAN+rVV10, optB88-vdW and RPBE are single points on those structures. optB88-vdW is close kin to rev-vdW-DF2, so their agreement shows little, and RPBE has no dispersion, so it binds large fragments too weakly. A star marks what is adsorbed. Each fragment is alone in its cell on a clean face, where a film that grows is crowded and rough. Energies are electronic, with no zero-point energy unless they say so. The slab is Cu64, with its lowest 32 atoms held, in a cell of 0.90 nm² by 22.5 Å, with a dipole correction. Its k-mesh is 2×2 shifted for structures and 4×4 shifted for energies, which are extrapolated from a Gaussian smearing of 0.2 eV. Each energy had a search for lower electronic states. rev-vdW-DF2's also tested for a magnet, and the other methods have spin only where it found one. Wavenumbers are with the slab held still, so by the reduced mass the stretch of a bond to one of its atoms is too low, by up to about half where that atom is much the lighter. Reactants and products are each at their lowest found, and apart, from runs that aren't among those timed here. Atoms count as bonded within 1.22 times the sum of their covalent radii plus 0.1 Å, and hollows of different stacking aren't told apart.", "search": "The learned potential PET-MAD began 18 scans and 40 guesses with the bonds half made, and refined the lowest, which it also tried at 24 other places. Another learned potential climbed from 32 copies of the lowest tops. DFT tried 2 of the lowest paths, and a lower one may exist. Moves between sites and conformers are taken to be faster than the step. One calculator jumped between all these structures, which is the likely cause of any warning on its trajectory's energy.", "known_errors": ["Against 15 barriers of small molecules on Ru, Rh, Ir and NiAl, derived from measurements (three are those of functionals that match molecular beams, one of them RPBE), the mean absolute error was 0.41 eV (46% of the mean size) in rev-vdW-DF2, 0.50 (55%) in r²SCAN+rVV10, 0.35 (39%) in optB88-vdW and 0.16 (18%) in RPBE. On average rev-vdW-DF2 put the 7 from the gas 0.56 eV (77%) too low, the 5 splittings on the surface 0.29 eV (31%) too low and the 3 recombinations 0.28 eV (22%) too high. In rev-vdW-DF2, 29 differences between them of over 0.2 eV (0.87 on average) were 58% off, and 86% had the right sign. So rev-vdW-DF2 missed our pass mark (0.2 eV and 25%, with differences under 50% off and 85% right in sign). RPBE met it. Trends between faces are barely tested. No measured case had a halogen, a precursor or a large ligand, or was on Mo or a silicide.", "A random 162 steps were searched again on PET-MAD alone, about three times as hard and from another seed. In rev-vdW-DF2 its top was over 0.1 eV lower (about 14% of a typical barrier) in 24, and that much higher in 11. Only 10 of the lower ones were converged saddles that lead to the products, and those were at most 0.5 eV lower.", "As a test of the program alone, VASP made r²SCAN+rVV10 single points on the same structures for 1099 steps of smaller fragments without spin. Its barriers differed from our DFT code's by a mean 0.004 eV (0.6% of their mean size), and by at most 0.03."], "outcome": "The top is a saddle that was converged on DFT's forces, with a negative curvature along its mode. DFT relaxations from its two sides gave the structures before and after it. Those could stop at 0.05 eV/Å, so either may be a shelf and no true minimum.", "top_above_the_reactants_eV": {"rev-vdW-DF2": 1.38, "r²SCAN+rVV10": 1.14, "optB88-vdW": 1.57, "RPBE": 1.81, "range": "0.67 eV, 45% of their mean size (0.43 eV without RPBE)"}, "reaction_energy_eV": {"rev-vdW-DF2": 0.61, "r²SCAN+rVV10": 0.25, "optB88-vdW": 0.79, "RPBE": 1.07, "range": "0.82 eV, 121% of their mean size (0.54 eV without RPBE)", "signs": "agree"}, "rates": {"about": "By transition-state theory, at kT/h over the highest in free energy of the top and the two sides, with no tunnelling, diffusion or count of equivalent paths. Where two fragments meet, a constant is per site, and is to be multiplied by both coverages. The adsorbate's atoms vibrate harmonically on a rigid slab, with imaginary modes and those under 50 cm⁻¹ raised to that, which understates the entropy of what is loosely bound.", "°C": [200, 300, 400], "forward": {"rev-vdW-DF2_zero_point_change_to_the_top_eV": -0.2, "rev-vdW-DF2_prefactor_over_the_top_at_300_°C_per_s": "2.0e+12", "log10_rate_constant_per_s": {"rev-vdW-DF2": [-0.3, 2.0, 3.6], "r²SCAN+rVV10": [2.3, 4.1, 5.3], "optB88-vdW": [-2.4, 0.2, 2.1], "RPBE": [-4.9, -1.8, 0.3], "range": [7.2, 5.9, 5.0], "range_without_RPBE": [4.7, 3.9, 3.2]}}, "backward": {"rev-vdW-DF2_zero_point_change_to_the_top_eV": -0.05, "rev-vdW-DF2_prefactor_over_the_top_at_300_°C_per_s": "1.9e+13", "log10_rate_constant_per_s": {"rev-vdW-DF2": [5.6, 7.0, 8.0], "r²SCAN+rVV10": [4.2, 5.9, 7.1], "optB88-vdW": [5.5, 6.9, 7.9], "RPBE": [5.8, 7.2, 8.2], "range": [1.6, 1.3, 1.1], "range_without_RPBE": [1.4, 1.1, 0.9]}}}, "in_rev-vdW-DF2": {"apart": {"CH2CHCHCHCHCHCC*": "C to 3 Cu; C to 1 Cu (×3)", "CHCHCHCHCHCHCC*": "C to 3 Cu (×2); C to 1 Cu (×5)", "H*": "H to 3 Cu"}, "along_the_path": {"before": {"eV_against_the_top_on_the_structures_mesh": -1.39, "parting_C13–H14_Å": 1.09, "bonded": "C to 3 Cu; C to 2 Cu; C to 1 Cu (×3)"}, "top": {"eV_against_the_top_on_the_structures_mesh": 0.0, "parting_C13–H14_Å": 1.77, "bonded": "C to 3 Cu (×2); C to 1 Cu (×3); H to 1 Cu"}, "after": {"eV_against_the_top_on_the_structures_mesh": -0.63, "parting_C13–H14_Å": 2.85, "bonded": "C to 3 Cu (×2); C to 1 Cu (×4); H to 3 Cu"}}, "at_the_top": {"bonds_to_the_slab_Å": {"C1–Cu(s)": [1.91, 2.12, 2.14], "C2–Cu(s)": [2.23], "C7–Cu(s)": [2.19], "C11–Cu(s)": [2.23], "C13–Cu(s)": [2.01, 2.18, 2.2], "H14–Cu(s)": [1.58]}, "own_bonds_Å": {"C1–C2": 1.27, "C2–C3": 1.41, "C3–C5": 1.4, "C5–C7": 1.43, "C7–C9": 1.41, "C9–C11": 1.43, "C11–C13": 1.42}, "bader_charge_e": -1.18, "bader_charges_e": {"C1": -0.3, "C2": -0.41, "C3": -0.01, "C5": -0.04, "C7": -0.11, "C9": -0.06, "C11": -0.08, "C13": -0.35}, "work_function_eV": {"clean": 5.02, "with_it": 4.1}, "d_band_centre_of_the_bonded_atoms_when_clean_eV": -2.44, "largest_move_of_a_slab_atom_Å": 0.15, "wavenumbers_cm-1": "1031i 77 104 128 155 200 212 242 262 307 321 341 371 383 422 461 473 648 672 702 741 802 826 854 888 950 987 1087 1121 1180 1185 1232 1242 1356 1373 1425 1485 1497 1839 2884 3010 3023 3043 3055 3071", "structure_Å": "C1 0.00 0.00 1.41; C2 -0.16 1.17 1.89; C3 -0.15 2.49 2.39; H4 -1.08 2.93 2.76; C5 1.04 3.23 2.44; H6 0.98 4.28 2.74; C7 2.32 2.64 2.20; H8 2.36 1.55 2.18; C9 3.54 3.32 2.32; H10 3.53 4.36 2.68; C11 4.81 2.66 2.26; H12 5.59 3.06 2.91; C13 5.08 1.46 1.56; H14 4.12 -0.02 1.40; H15 5.94 0.90 2.00; Cu(s) -1.30 0.89 -0.01; Cu(s) 0.03 -1.42 0.13; Cu(s) 1.34 0.83 -0.04; Cu(s) 2.57 3.11 0.07; Cu(s) 5.20 3.07 0.10; Cu(s) 3.91 0.80 0.07; Cu(s) 6.45 0.89 -0.07"}}, "run_times": ["a search for a fragment's poses with the learned potential PET-MAD (79 atoms): 617 s on 16 vCPUs (Intel Xeon).", "a search for a step's saddles with the learned potential PET-MAD (79 atoms): 1,298 s on 16 vCPUs (Intel Xeon).", "rev-vdW-DF2 search for a saddle and its ends in our DFT code, with the learned potential PET-MAD choosing the steps (79 atoms): 554 s on 16 vCPUs (AMD EPYC).", "rev-vdW-DF2 relaxation of a slab in our DFT code (64 atoms): 33 s on 16 vCPUs (AMD EPYC).", "rev-vdW-DF2 single point on a slab in our DFT code, with a search for lower electronic states, 3 runs (64 to 79 atoms): 61 to 339 s each on 16 vCPUs (AMD EPYC, Intel Xeon).", "r²SCAN+rVV10 single point on a slab in our DFT code, with a search for lower electronic states, 2 runs (64 to 79 atoms): 156 to 308 s each on 16 vCPUs (AMD EPYC, Intel Xeon).", "optB88-vdW single point on a slab in our DFT code, with a search for lower electronic states, 2 runs (64 to 79 atoms): 51 to 87 s each on 16 vCPUs (AMD EPYC).", "RPBE single point on a slab in our DFT code, with a search for lower electronic states, 2 runs (64 to 79 atoms): 42 to 50 s each on 16 vCPUs (AMD EPYC).", "searches for saddles and their ends with a learned potential, and not DFT (79 atoms): 15 s on one shared H100.", "rev-vdW-DF2 force constants of an adsorbate by finite differences in our DFT code, 3 runs (79 atoms): 340 to 680 s each on 16 vCPUs (AMD EPYC, Intel Xeon)."]}